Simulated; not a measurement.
{"formula": "NaTlFeCl5", "space_group": "C2/c", "property": "orbital make-up of the electronic states", "method": {"name": "r²SCAN+U+rVV10 (U = 2.5 eV on Fe), with Löwdin's projections of the states", "program": "our DFT code", "known_error": "In our tests on eleven compounds of Cr to Ni, VASP's U, which acts on other orbitals than our DFT code's, gave the d states 1 to 9 points more of the valence edge, in one made the lowest empty state another band's, and moved the d states' centre up by up to 0.4 eV and the anion's p down by up to 0.6 in the five where those were compared, while another choice of orbitals often changes a share by 10 to 60% of itself."}, "notes": ["Our DFT code projects the states on free atoms' orbitals, made orthogonal by Löwdin's method, and our own script averages over energy, so counts and shares are approximate.", "A shell's centre is the mean energy of the middle 80% of its filled states, over all its element's atoms, and its marks are the means around their 10% and 90% points. Its count includes its share of the bonds, so a formally empty shell has one too.", "Energies are from the valence-band top, and states are counted down to −12 eV, or −17 for Tl 6s, Tl 6p and Cl 3p. A shell may have gaps between its marks, so its centre is a mean and needn't be a level. Weight in a distant band can pull a mark far out, and the centre too.", "The U lowers the filled states of the shell that it acts on and raises the empty ones, so these figures depend on its size.", "The shares of the highest filled and the lowest empty state are means over any states that are degenerate with them. Those within 0.3 eV can differ, since a flatter band nearby can outweigh that state.", "The rest of the states lies in shells that aren't named, such as most elements' outer s, or in no orbital, as between the atoms. Most metals' empty p shells aren't projected on, so their neighbours' counts and shares take in part of that weight.", "These states are calculated without spin–orbit coupling, which would split Tl 6p.", "The remaining notes are on the crystal's structure and ground state.", "In our tests on five chlorides and bromides, the gap in r²SCAN with a U was up to 1.5 eV too narrow.", "r²SCAN+U+rVV10 can choose the wrong magnetic order, or give one to a crystal that really has none."], "structure": {"cell": {"a": 9.02, "b": 12.102, "c": 9.146, "beta": 113.69}, "sites": [["Na", "4a", 0, 0, 0], ["Tl", "4e", 0, 0.3278, 0.25], ["Fe", "4e", 0, 0.6764, 0.25], ["Cl", "4e", 0, 0.0939, 0.25], ["Cl", "8f", 0.121, 0.2178, 0.6327], ["Cl", "8f", 0.1716, 0.4269, 0.9433]], "relaxed_in": "r²SCAN+U+rVV10 (U = 2.5 eV on Fe)", "starting_structure": "a calculated one from the Alexandria database"}, "values": {"filled_shells": {"Tl 6s": {"electrons_per_atom": 2.0, "centre_eV": -2.71, "lower_mark_eV": -4.2, "upper_mark_eV": -0.1}, "Tl 6p": {"electrons_per_atom": 0.7, "centre_eV": null, "lower_mark_eV": null, "upper_mark_eV": -0.4}, "Fe 3d": {"electrons_per_atom": 5.8, "centre_eV": -5.92, "lower_mark_eV": -6.6, "upper_mark_eV": -2.1}, "Cl 3p": {"electrons_per_atom": 5.5, "centre_eV": -1.86, "lower_mark_eV": -3.6, "upper_mark_eV": -0.4}}, "shares_within_0.3_eV_of_the_valence_band_top_percent": {"Cl 3p": 76, "Tl 6s": 17, "Tl 6p": 3, "Fe 3d": 2, "the rest": 2}, "shares_within_0.3_eV_of_the_conduction_band_bottom_percent": {"Fe 3d": 79, "Cl 3p": 18, "Tl 6p": 1, "the rest": 2}, "shares_of_the_highest_filled_state_percent": {"Cl 3p": 65, "Tl 6s": 26, "Tl 6p": 4, "Fe 3d": 3, "the rest": 1}, "shares_of_the_lowest_empty_state_percent": {"Fe 3d": 86, "Cl 3p": 12, "Tl 6p": 1, "the rest": 1}}, "ground_state": {"method": "r²SCAN+U+rVV10", "program": "our DFT code", "energy_above_hull_meV_per_atom": 52, "magnetic_order": "antiferromagnetic"}, "notes_on_the_results": {"notes": ["Part of Tl 6p lies far down, among the s bands, which pull its lower mark down to −14.6 eV, and can pull its centre too, which comes out at −4.51 eV, so neither is given as a value."]}, "run_times": {"this_property": ["Our DFT code, r²SCAN+U+rVV10 single point with density of states (32 atoms, 36 k-points, 240-point k-mesh for the density of states, spin-polarised): 2.1 min on 16 vCPUs (AMD EPYC)."]}}